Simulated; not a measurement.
{"formula": "Ca(HF2)2", "space_group": "Fddd", "property": "band gap", "method": {"name": "HSE06, without phonons or spin–orbit coupling, but for the values that name the coupling", "program": "dft"}, "structure": {"origin_choice": 2, "cell": {"a": 5.543, "b": 10.102, "c": 10.517}, "sites": [["Ca", "8a", 0.125, 0.125, 0.125], ["H", "16g", 0.125, 0.125, 0.5053], ["F", "32h", 0.0359, 0.3054, 0.9932]], "relaxed_in": "r²SCAN", "starting_structure": "a calculated one from the Materials Project"}, "values": {"band_gap_eV": 10.15, "gap_type": "direct", "valence_top_at": "Γ", "conduction_bottom_at": "Γ", "least_direct_gap_eV": 10.15, "band_gap_with_spin_orbit_eV": 10.15}, "ground_state": {"method": "r²SCAN", "program": "dft", "energy_above_hull_meV_per_atom": 0, "band_gap_eV": 8.67, "magnetic_order": "none"}, "notes_on_the_results": {"notes": ["Spin–orbit coupling doesn't change the gap in r²SCAN on this structure, and so is taken not to change HSE06's."], "on_the_method": {"known_error": "In our tests on 19 halides to which it gave over 6 eV, HSE06 was 2 eV narrower than the measured gap on average."}}, "run_times": {"this_property": ["HSE06 single point with band energies (14 atoms, 45 k-points, bands at 4 k-points): 12 s on 16 vCPUs (AMD EPYC).", "r²SCAN+SOC single point with band energies (14 atoms, 4×4×4 k-mesh, with a search for the band edges over many further k-points): 6 s on 16 vCPUs (AMD EPYC).", "Together these used 4.8 vCPU-minutes.", "Of these, the runs added for a study of the band edges with spin–orbit coupling (methods run: r²SCAN+SOC) used 96 vCPU-seconds.", "A calculation may also rest on runs that weren't added for it."]}}